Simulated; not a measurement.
{"formula": "Nb2Fe3Ru", "space_group": "R-3m", "property": "Mössbauer parameters", "of": {"nucleus": "99Ru"}, "method": {"name": "r²SCAN", "program": "dft", "known_error": "In our tests its isomer shifts missed 11 measured ones by 0.06 mm/s on average, of a range of 1.9."}, "notes": ["The parameters are for atoms at rest. Velocities are for the γ ray of 89.4 keV. The coupling is eQVzz, for the excited level's tabulated quadrupole moment Q of +231 mb (Stone, IAEA, INDC(NDS)-0833, 2021).", "The hyperfine field rests on the calculated magnetic order, leaves out its orbital and dipolar parts, which can be as large, and isn't given as a value. In our tests on two oxides, with parallel spins, it was 0.9 and 2.9 times the measured one.", "The isomer shift is against Ru metal, from the density at the nucleus by a straight line that is fitted to the measured shifts of 11 sites. Four of those are complex ions, which we calculated in salts of our own choice. We haven't compared this nucleus's calculated couplings with measured ones.", "The gradients are those of the magnetic state, whose order, uneven filling of the orbitals or slight distortion can give a site a gradient or an asymmetry that the structure's symmetry forbids.", "The remaining notes are on the crystal's structure and ground state.", "r²SCAN puts the magnetic metals Cr, Fe and Co too low in energy beside many of their compounds, so one that has been made can seem unstable, most of all where that element is among its competing phases.", "r²SCAN can give a metal moments that are too large, or that the real one lacks, and can choose the wrong order."], "values": {"sites": {"Ru": {"isomer_shift_mm_per_s": 0.25, "quadrupole_coupling_mm_per_s": -0.22, "Vzz_1e21_V_per_m2": -2.84, "asymmetry": 0, "Vzz_axis": "along c", "contact_hyperfine_field_T": null}}}, "structure": {"cell": {"a": 4.871, "c": 12.431}, "sites": [["Nb", "6c", 0, 0, 0.3732], ["Fe", "9d", 0.5, 0, 0.5], ["Ru", "3a", 0, 0, 0]], "relaxed_in": "r²SCAN", "starting_structure": "a calculated one from the Alexandria database"}, "ground_state": {"method": "r²SCAN", "program": "dft", "energy_above_hull_meV_per_atom": 51, "magnetic_order": "antiferromagnetic"}, "notes_on_the_results": {"notes": ["At Ru the calculation gives a contact hyperfine field of zero.", "By Löwdin's projections, Ru's d orbitals hold 7.36 electrons, and dxy + dx²−y² − (dxz + dyz)/2 − dz² is 0.00, with z along the axis of Vzz. These counts move charge from anions to cations, so they compare only between sites with like neighbours, and to about 0.03 electron. A positive imbalance makes Vzz more positive, but uneven p orbitals, which aren't counted, often outweigh it."]}, "run_times": {"this_property": ["r²SCAN single point with electric field gradients, 2 runs (12 atoms, spin-polarised): 9 s (500 k-points) and 31 s (1,323 k-points) on 16 vCPUs (AMD EPYC).", "r²SCAN single point (12 atoms, 500 k-points, spin-polarised): 17 s on 16 vCPUs (AMD EPYC).", "Together these used 15 vCPU-minutes."]}}